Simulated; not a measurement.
{"formula": "Sr2ScF7", "space_group": "P2_1/c", "property": "band gap", "method": {"name": "HSE06, without phonons or spin–orbit coupling, but for the values that name the coupling", "program": "dft"}, "notes": ["Coordinates of k are in the reciprocal axes of the conventional cell."], "values": {"band_gap_eV": 9.01, "gap_type": "indirect, but nearly direct", "valence_top_at": "Γ", "conduction_bottom_at": "zone-boundary point k = (0.5, 0, 0)", "least_direct_gap_eV": 9.04, "least_direct_gap_at": "zone-boundary point k = (0.5, 0, 0)", "band_gap_with_spin_orbit_eV": 9.0}, "structure": {"cell": {"a": 5.426, "b": 12.186, "c": 8.233, "beta": 90.52}, "sites": [["Sr", "4e", 0.2369, 0.0618, 0.3238], ["Sr", "4e", 0.2366, 0.7204, 0.4469], ["Sc", "4e", 0.2791, 0.1257, 0.7854], ["F", "4e", 0.0156, 0.2457, 0.3048], ["F", "4e", 0.0166, 0.1048, 0.5918], ["F", "4e", 0.2029, 0.5381, 0.2893], ["F", "4e", 0.2067, 0.138, 0.0275], ["F", "4e", 0.3808, 0.574, 0.6279], ["F", "4e", 0.4905, 0.2309, 0.2963], ["F", "4e", 0.4908, 0.1051, 0.5762]], "relaxed_in": "r²SCAN", "starting_structure": "a calculated one from the Materials Project"}, "ground_state": {"method": "r²SCAN", "program": "dft", "energy_above_hull_meV_per_atom": 0, "band_gap_eV": 7.18, "magnetic_order": "none"}, "notes_on_the_results": {"notes": ["The gap with spin–orbit coupling is HSE06's, less the 0.01 eV that the coupling takes from the gap in r²SCAN on this structure."], "on_the_method": {"known_error": "In our tests on 19 halides to which it gave over 6 eV, HSE06 was 2 eV narrower than the measured gap on average."}}, "run_times": {"this_property": ["HSE06 single point with band energies (40 atoms, 12 k-points, bands at 6 k-points): 56 s on 16 vCPUs (AMD EPYC).", "r²SCAN+SOC single point with band energies (40 atoms, 24 k-points, with a search for the band edges over many further k-points): 40 s on 16 vCPUs (AMD EPYC).", "Together these used 26 vCPU-minutes.", "Of these, the runs added for a study of the band edges with spin–orbit coupling (methods run: r²SCAN+SOC) used 11 vCPU-minutes.", "A calculation may also rest on runs that weren't added for it."]}}